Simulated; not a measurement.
{"material": "a (001) superlattice of perovskite SrTiO₃ and CaTiO₃, with 1 and 1 planes of cations in turn, stress-free", "wanted": "its permittivity, soft modes and gap, as a capacitor's dielectric", "series": ["a (001) superlattice of perovskite SrTiO₃ and another oxide, with 1 and 1 planes of cations in turn, stress-free: that oxide changes", "a (hkl) superlattice of perovskite SrTiO₃ and CaTiO₃, with 1 and 1 planes of cations in turn, stress-free: the layers' plane changes", "a (001) superlattice of perovskite SrTiO₃ and CaTiO₃, stress-free: the number of planes of each changes"], "method": "Plane-wave PAW DFT in VASP 6.6.1 (a patched build, r10), at 0 K and without spin, in a neutral periodic cell, Sr₄Ca₄Ti₈O₂₄. It has a cutoff of 600 eV, mostly the GW potentials, a correction for Pulay stress, and 8 k-points, moved a quarter of a step off Γ. The learned potential PET-MAD searched for distortions from 34 shaken starts, and PBEsol relaxed its lowest 2 minima and went on from the lowest. Each functional relaxed the atoms and the lattice itself, and went on downhill wherever a vibration at Γ was unstable, alone or with a strain, whose stiffness was taken from the learned potential. So only distortions with this cell's period were tried. Force constants are by central differences: along all 117 directions in PBEsol, and along the soft and polar ones (16 in r²SCAN+rVV10 and 20 in the LDA) in the others, with PBEsol's between the rest. Optical permittivities and Born charges are by perturbation theory, which VASP doesn't have for meta-GGAs. So each permittivity that is labelled r²SCAN+rVV10 has that functional's structure and forces, but PBEsol's optical part and Born charges on that structure. For fields of 1 MV/cm, the atoms are relaxed at fixed strain under the field's forces on their zero-field Born charges, with the symmetry that the field leaves. Gaps are on a finer mesh through Γ. A hybrid's is for the r²SCAN+rVV10 structure, as PBEsol's gap there plus the hybrid's change from it on a coarse mesh. The dielectric-dependent hybrid is PBE0 with its share of exact exchange set to 1 over PBEsol's mean optical permittivity there.", "definitions": "Permittivities are relative and at fixed strain, for one domain with classical ions at 0 K, and have no part from moving walls, hopping defects or carriers. a, b and c are the conventional axes of the ideal perovskite structure, as this cell deforms them. Where it shears them, values along a, b and c are along the three perpendicular directions that lie nearest to them. A mean is a third of the trace. A numerical range is for every force constant being 0.1 eV/Å² stiffer or softer, and a permittivity is given as over a value where a direction that carries a dipole is too flat to resolve. The permittivity between two fields is the change in electric displacement over the change in field, each applied to the relaxed cell. An axis's soft mode is the lowest transverse vibration that gives at least a tenth of the ions' permittivity along it, or else the one that gives most. Where several give about a tenth, a slight change in the forces can change which that is. A negative frequency is an imaginary one. A polar distortion is one that allows a polarisation which the ions on their ideal sites wouldn't, and may be only a dopant's off-centring. Shifts are from the nearest ideal sites, less the anions' mean shift. Their polarisation has no part from the electrons, and includes that of the atoms that move around a dopant or vacancy, which isn't ferroelectricity. Space groups hold within 0.012 Å, and coordinations are Hoppe's effective ones. A cell's framework is the bonds of the cations on Ti's sites, up to 1.3 times each one's mean length. The cell counts as its phase while it keeps most of the ideal framework's bonds, gains few others, and keeps roughly its shape, so it may be tilted, distorted, or rebuilt around a dopant.", "known_errors": ["Against measurements, where the first method is judged by marks that were set beforehand. In these checks alone, a cell with any polar distortion counts as having a 1/ε of 0, since none of the measured crystals is ferroelectric.", "1/ε of titanates and KTaO₃ at room temperature, in r²SCAN+rVV10, PBEsol and the LDA: 5 values are off by a mean 46%, 61% and 32%, or with signs −43%, −61% and −12% (mark 20%). That misses. Scored again afterwards, with each polar cell's own permittivity: 5 values are off by a mean 36%, 42% and 32%, or with signs −33%, −41% and −12%.", "1/ε of rutile, titanates and BaZrO₃ under 50 K, in r²SCAN+rVV10, PBEsol and the LDA: 6 values are off by a mean 32%, 49% and 31%, or with signs −27%, −49% and −2.7% (mark 20%). That misses.", "1/ε between undoped oxides or their axes, in r²SCAN+rVV10, PBEsol and the LDA: 20 changes are off by 23%, 24% and 26% of their mean size (mark 50%); the sign is right in 20, 20 and 20 of 20 (mark 80%). That passes. Scored again afterwards, with each polar cell's own permittivity: 20 changes are off by 24%, 26% and 26% of their mean size; the sign is right in 20, 19 and 20 of 20.", "Whether a crystal, alloy or strained film is ferroelectric when cold, in r²SCAN+rVV10, PBEsol and the LDA: it's right in 17, 15 and 17 of 19 (mark 80%). That passes.", "SrTiO₃'s permittivity between ±1 MV/cm at room temperature, from a fit that is probably extrapolated, and which of two directions in rutile a field lowers more, in r²SCAN+rVV10, PBEsol and the LDA: 1 value is off by 39%, 54% and 17%, or with signs 39%, 54% and 17% (mark 30%); the sign is right in 1, 1 and 1 of 1 (mark 100%). That misses.", "Undoped oxides' soft modes at room temperature, in r²SCAN+rVV10, PBEsol and the LDA: 11 values are off by a mean 17%, 27% and 15%, or with signs −14%, −27% and −9% (mark 15%). That misses.", "Undoped oxides' lattice constants at room temperature, in r²SCAN+rVV10, PBEsol and the LDA: 12 values are off by a mean 0.2%, 0.3% and 1.2%, or with signs −0.2%, −0.3% and −1.2% (mark 0.5%). That passes.", "Undoped oxides' optical permittivity, which for the first method is PBEsol's on its structure, in r²SCAN+rVV10, PBEsol and the LDA: 7 values are off by a mean 15%, 16% and 15%, or with signs 15%, 16% and 15% (mark 10%). That misses.", "Undoped oxides' gaps, mostly optical ones, in HSE06, the dielectric-dependent hybrid, r²SCAN+rVV10, PBEsol and the LDA: 18 values are off by a mean 8%, 6%, 29%, 42% and 40%, or with signs −2.6%, 3.0%, −29%, −42% and −40% (mark 10%); 11 changes are off by 38%, 20%, 38%, 48% and 43% of their mean size (mark 50%); the sign is right in 10, 11, 10, 9 and 10 of 11 (mark 80%). That passes.", "No superlattice has a check against measurements.", "Undoped SrTiO₃ is slightly ferroelectric here in r²SCAN+rVV10 and PBEsol, but not in the LDA, so a change that undoes this can raise its permittivity. The real crystal isn't polar even when cold, because of its ions' quantum motion, which is left out here.", "A ferroelectric cell's permittivity is that of one frozen domain. So a dopant or strain that makes it more polar can lower it here, and yet raise it at room temperature, by bringing the Curie point nearer. No such permittivity has a check against measurements.", "A finer k-mesh moved a soft mode's force constant by up to 0.1 eV/Å² in rutile, anatase and SrTiO₃, which is about 3% of a permittivity of 100, and 30% of one of 1,000. Equivalent axes can differ by as much. Four cases were repeated whole on finer meshes, which moved their gaps by under 1%.", "In the first 63 repeats in Quantum ESPRESSO, with other potentials, PBEsol's 1/ε differed by a median 3%. Soft crystals differed more: KTaO₃'s permittivity was about 330 here and 2,500 there, and BaO's 109 and 75.", "The learned potential slightly favours polar forms. Of the first 135 cells that were searched again from another seed, two ended lower, by 1 and 4 meV per formula unit. "], "doubts": ["Some of these results are doubtful; see the notes after them."], "static_permittivity_normal_to_the_layers": {"r²SCAN+rVV10": 358, "PBEsol": 483, "LDA": 221}, "static_permittivity_along_a_b_c": {"r²SCAN+rVV10": [121, 121, 358], "PBEsol": [118, 118, 483], "LDA": [135, 135, 221]}, "mean_static_permittivity": {"r²SCAN+rVV10": 200, "PBEsol": 240, "LDA": 163}, "principal_static_permittivities": {"r²SCAN+rVV10": [94.3, 147, 358], "PBEsol": [88.6, 147, 483], "LDA": [118, 152, 221]}, "optical_permittivity_along_a_b_c": {"PBEsol on the r²SCAN+rVV10 structure": [6.12, 6.12, 6.22], "PBEsol": [6.09, 6.09, 6.2], "LDA": [6.25, 6.25, 6.28]}, "normal to the layers": {"static_permittivity's_numerical_range": {"r²SCAN+rVV10": [310, 429], "PBEsol": [394, 630], "LDA": [202, 244]}, "permittivity_between_fields_of_±1_MV_per_cm": {"r²SCAN+rVV10": 187, "PBEsol": 201, "LDA": 158}, "polarisation_gained_in_each_field_uC_per_cm2": {"r²SCAN+rVV10": [16.47, 16.47], "PBEsol": [17.69, 17.69], "LDA": [13.93, 13.93]}, "energy_stored_in_each_field_J_per_cm3": {"r²SCAN+rVV10": [6.24, 6.24], "PBEsol": [6.26, 6.26], "LDA": [5.97, 5.97]}}, "soft_mode_along_a_b_c_per_cm": {"r²SCAN+rVV10": [100, 100, 78], "PBEsol": [100, 100, 66], "LDA": [110, 110, 100]}, "its_share_of_the_ions'_permittivity": {"r²SCAN+rVV10": [0.35, 0.35, 0.9], "PBEsol": [0.37, 0.37, 0.93], "LDA": [0.38, 0.38, 0.86]}, "the_cell's_lowest_and_highest_optical_vibration_per_cm": {"PBEsol": [66, 811]}, "gap_eV": {"r²SCAN+rVV10": 2.72, "PBEsol": 2.35, "LDA": 2.32, "HSE06": 3.87, "dielectric-dependent hybrid": 3.8}, "dielectric-dependent_hybrid's_share_of_exact_exchange": 0.162, "space_group": {"r²SCAN+rVV10": "Pmc2_1, with a polar distortion", "PBEsol": "Pmc2_1, with a polar distortion", "LDA": "Pmc2_1, with a polar distortion"}, "a_b_c_A": {"r²SCAN+rVV10": [3.865, 3.865, 3.848], "PBEsol": [3.861, 3.861, 3.84], "LDA": [3.82, 3.82, 3.807]}, "angles_deg": {"r²SCAN+rVV10": [90.0, 90.0, 90.2], "PBEsol": [90.0, 90.0, 90.3], "LDA": [90.0, 90.0, 90.3]}, "volume_per_formula_unit_A3": {"r²SCAN+rVV10": 57.48, "PBEsol": 57.24, "LDA": 55.54}, "mean_polar_shift_of_Ti_along_a_b_c_A": {"r²SCAN+rVV10": [-0.065, 0.065, 0.0], "PBEsol": [-0.07, 0.07, 0.0], "LDA": [-0.048, 0.048, 0.0]}, "polarisation_of_the_ions'_shifts_by_formal_charges_uC_per_cm2": {"r²SCAN+rVV10": 15.7, "PBEsol": 17.1, "LDA": 12.7}, "mean_angle_at_the_anions_that_join_octahedra_deg": {"r²SCAN+rVV10": 161.1, "PBEsol": 160.2, "LDA": 159.6}, "what_explains_them_in_r²SCAN+rVV10": {"by_element": {"Sr": {"mean_bond_A": 2.661, "shortest_bond_A": 2.48, "coordination": 9.8, "largest_shift_A": 0.04, "mean_PBEsol_born_charge_along_a_b_c_e": [2.53, 2.53, 2.51]}, "Ca": {"mean_bond_A": 2.54, "shortest_bond_A": 2.406, "coordination": 8.7, "largest_shift_A": 0.23, "mean_PBEsol_born_charge_along_a_b_c_e": [2.51, 2.51, 2.43]}, "Ti": {"mean_bond_A": 1.948, "shortest_bond_A": 1.886, "coordination": 5.9, "largest_shift_A": 0.1, "mean_PBEsol_born_charge_along_a_b_c_e": [6.8, 6.8, 6.99]}, "O": {"largest_shift_A": 0.38, "mean_PBEsol_born_charge_along_a_b_c_e": [-3.11, -3.11, -3.15]}}, "framework's_bonds": {"ideal": 48, "lost": 0, "new": 0}, "valence_edge": {"over_the_mean_potential_at_the_oxygen_cores_eV": 122.01, "elements'_shares": {"O": 0.96}}, "conduction_edge": {"over_the_mean_potential_at_the_oxygen_cores_eV": 124.73, "elements'_shares": {"Ti": 0.94}}}, "changes": {"from": "perovskite SrTiO₃, stress-free", "1000 over the mean static permittivity": {"r²SCAN+rVV10": 3.5, "PBEsol": 1.1, "LDA": 4.6, "methods_agree_on_the_sign": "yes"}, "the gap, in eV": {"r²SCAN+rVV10": 0.34, "PBEsol": 0.23, "LDA": 0.34, "HSE06": 0.38, "dielectric-dependent hybrid": 0.38, "methods_agree_on_the_sign": "yes"}}, "r²SCAN+rVV10_structure": {"cell_A": [[7.73, -0.014, 0.0], [-0.014, 7.73, 0.0], [0.0, 0.0, 7.696]], "fractional_positions": {"Sr": "0.0057 0.9924 0.0000; 0.0076 0.4943 0.0000; 0.5076 0.9943 0.0000; 0.5057 0.4924 0.0000", "Ca": "0.9847 0.0202 0.5000; 0.9798 0.5153 0.5000; 0.4798 0.0153 0.5000; 0.4847 0.5202 0.5000", "Ti": "0.2469 0.2567 0.2550; 0.2469 0.2567 0.7450; 0.2433 0.7531 0.2550; 0.2433 0.7531 0.7450; 0.7433 0.2531 0.2550; 0.7433 0.2531 0.7450; 0.7469 0.7567 0.2550; 0.7469 0.7567 0.7450", "O": "0.2278 0.2265 0.0000; 0.0031 0.2757 0.2874; 0.2243 0.9969 0.2874; 0.2945 0.2732 0.5000; 0.0031 0.2757 0.7126; 0.2243 0.9969 0.7126; 0.2735 0.7722 0.0000; 0.0029 0.7206 0.2283; 0.2794 0.4971 0.2283; 0.2268 0.7055 0.5000; 0.0029 0.7206 0.7717; 0.2794 0.4971 0.7717; 0.7735 0.2722 0.0000; 0.5029 0.2206 0.2283; 0.7794 0.9971 0.2283; 0.7268 0.2055 0.5000; 0.5029 0.2206 0.7717; 0.7794 0.9971 0.7717; 0.7278 0.7265 0.0000; 0.5031 0.7757 0.2874; 0.7243 0.4969 0.2874; 0.7945 0.7732 0.5000; 0.5031 0.7757 0.7126; 0.7243 0.4969 0.7126"}}, "notes_on_the_results": {"doubts": ["In PBEsol a vibration that carries a dipole is so soft that the static permittivity normal to the layers is uncertain by more than 20%.", "In r²SCAN+rVV10, PBEsol and the LDA the cell is polar, so its permittivity may be a frozen ferroelectric's, and far from that at room temperature."]}, "run_times": ["a search with the learned potential PET-MAD, 3 runs (20 to 40 atoms): 93 to 308 s each on 16 vCPUs (AMD EPYC).", "PBEsol relaxation in VASP, 3 runs (40 atoms): 161 to 509 s each on 32 vCPUs (AMD EPYC, Intel Xeon).", "PBEsol forces on displaced atoms in VASP, 3 runs (40 atoms): 879 to 1,687 s each on 32 vCPUs (AMD EPYC, Intel Xeon).", "r²SCAN+rVV10 relaxation in VASP (40 atoms): 1,003 s on 32 vCPUs (AMD EPYC).", "PBEsol permittivity and Born charges by perturbation theory in VASP, 2 runs (40 atoms): 1,399 to 2,279 s each on 32 vCPUs (AMD EPYC, Intel Xeon).", "r²SCAN+rVV10 forces on displaced atoms in VASP, 3 runs (40 atoms): 732 to 1,307 s each on 32 vCPUs (AMD EPYC).", "r²SCAN+rVV10 relaxation under constant forces in VASP, 2 runs (40 atoms): 790 to 1,693 s each on 32 vCPUs (AMD EPYC, Intel Xeon).", "r²SCAN+rVV10 levels on a fine mesh in VASP (40 atoms): 770 s on 32 vCPUs (AMD EPYC).", "PBEsol relaxation under constant forces in VASP (40 atoms): 757 s on 32 vCPUs (AMD EPYC).", "PBEsol levels on a fine mesh in VASP, 2 runs (40 atoms): 643 to 666 s each on 32 vCPUs (AMD EPYC).", "LDA relaxation in VASP (40 atoms): 558 s on 32 vCPUs (AMD EPYC).", "LDA forces on displaced atoms in VASP, 2 runs (40 atoms): 233 to 1,759 s each on 32 vCPUs (AMD EPYC, Intel Xeon).", "LDA permittivity and Born charges by perturbation theory in VASP (40 atoms): 1,326 s on 32 vCPUs (AMD EPYC).", "LDA relaxation under constant forces in VASP (40 atoms): 423 s on 32 vCPUs (AMD EPYC).", "LDA levels on a fine mesh in VASP (40 atoms): 445 s on 32 vCPUs (AMD EPYC).", "HSE06 single point in VASP, 3 runs (20 to 40 atoms): 371 to 1,138 s each on 32 vCPUs (AMD EPYC).", "dielectric-dependent hybrid single point in VASP (40 atoms): 732 s on 32 vCPUs (Intel Xeon).", "PBEsol relaxation in VASP, 4 runs (20 atoms): 103 to 316 s each on 16 vCPUs (AMD EPYC, Intel Xeon).", "PBEsol forces on displaced atoms in VASP, 4 runs (20 atoms): 582 to 1,289 s each on 16 vCPUs (AMD EPYC).", "r²SCAN+rVV10 relaxation in VASP, 3 runs (20 atoms): 293 to 1,237 s each on 16 vCPUs (AMD EPYC).", "PBEsol permittivity and Born charges by perturbation theory in VASP, 2 runs (20 atoms): 872 to 1,308 s each on 16 vCPUs (AMD EPYC).", "r²SCAN+rVV10 forces on displaced atoms in VASP, 6 runs (20 atoms): 498 to 1,066 s each on 16 vCPUs (AMD EPYC, Intel Xeon).", "LDA relaxation in VASP, 2 runs (20 atoms): 141 to 856 s each on 16 vCPUs (AMD EPYC).", "LDA forces on displaced atoms in VASP, 4 runs (20 atoms): 135 to 623 s each on 16 vCPUs (AMD EPYC).", "PBEsol levels on a fine mesh in VASP, 2 runs (20 atoms): 107 to 176 s each on 16 vCPUs (AMD EPYC, Intel Xeon)."]}